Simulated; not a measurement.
{"formula": "MgSe", "space_group": "R-3m", "property": "effective masses", "method": {"name": "r²SCAN+rVV10 without spin–orbit coupling or phonons, as the bare bands' conductivity masses, averaged over each edge's carriers at 300 K", "program": "The DFT code and BoltzTraP2 26.3.1", "known_error": "In our tests against HSE06 with spin–orbit coupling, r²SCAN's mean masses were 8% off for the electrons of 12 semiconductors and 13% off for the holes of nine, which were mostly too light."}, "notes": ["A carrier's mass is the harmonic mean over directions.", "The distance to the next band is the least at one k-point, among the states within 0.1 eV of the edge.", "Coordinates of k are in the reciprocal axes of the conventional cell.", "The remaining notes are on the crystal's structure and ground state.", "The gap in r²SCAN+rVV10 is typically 20 to 30% too narrow, by our tests."], "values": {"electron_mass_mₑ": 0.26, "electron_masses_by_direction_mₑ": {"in the ab plane": 0.24, "along c": 0.32}, "electron_density_of_states_mass_mₑ": 0.26, "effective_density_of_conduction_states_at_300_K_per_cm3": 3.4e+18, "conduction_bottom_at": "Γ", "distance_to_the_next_conduction_band_eV": 1.34, "hole_mass_mₑ": 1.0, "hole_masses_by_direction_mₑ": {"in the ab plane": 3.6, "along c": 0.41}, "hole_density_of_states_mass_mₑ": 4.7, "effective_density_of_valence_states_at_300_K_per_cm3": 2.6e+20, "valence_top_at": "near k = (0.11, 0.11, 0)", "distance_to_the_next_valence_band_eV": 0.63}, "structure": {"cell": {"a": 4.323, "c": 21.577}, "sites": [["Mg", "6c", 0, 0, 0.2168], ["Se", "6c", 0, 0, 0.0923]], "relaxed_in": "r²SCAN+rVV10", "starting_structure": "a calculated one from the Alexandria database"}, "ground_state": {"method": "r²SCAN+rVV10", "program": "dft", "energy_above_hull_meV_per_atom": 146, "magnetic_order": "none"}, "notes_on_the_results": {"notes": ["The remaining notes are on the crystal's structure and ground state.", "The crystal lies 146 meV per atom above another structure of this formula, a measured one (COD 9008673) in space group Fm-3m."]}, "run_times": {"this_property": ["r²SCAN+rVV10 single point with band energies, 6 runs (4 atoms, 108 k-points): from 6 s (bands at 58 k-points) to 11 s (bands at 320 k-points) on 4 vCPUs (AMD EPYC), summing to 48 s.", "BoltzTraP2, band interpolation and Boltzmann transport (4 atoms, 2 bands, 733 irreducible k-points): 27 s on 4 vCPUs (AMD EPYC).", "Together these used 5.0 vCPU-minutes."]}}